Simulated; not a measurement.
{"what": "The passage of one Mo atom through monolayer 1T-HfSe₂ with no defect.", "series": ["Metals through monolayer 1T-HfSe₂ with no defect (the metal changes)", "Mo through openings in monolayer 1T-HfSe₂ (the opening changes)", "Mo through sheets with no defect (the sheet changes)"], "method": "Plane-wave PAW DFT in our DFT code, with a smooth cutoff about 450 eV, Gaussian smearing of 0.01 eV, a dipole correction and a search for lower electronic states at each minimum and top. Structures, and every value that names no other method, are from r²SCAN+rVV10 on Γ alone, at its own lattice constant. The values of HSE06+rVV10, rev-vdW-DF2, RPBE are single points at those structures, and not their own minima or saddles. HSE06's rVV10 has our DFT code's own fitted damping. RPBE has no dispersion. Each value under energies includes the change that r²SCAN+rVV10 gave on a Γ-centred 3×3 k-mesh. The periodic cell is neutral, with one guest, and the sheet free-standing, with no substrate, metal film or field. Energies are static, with no zero-point or thermal terms, and with collinear spin and no spin–orbit coupling.", "search": "The learned potential PET-MAD-S 1.6 proposed the structures: it dropped the atom on up to ten spots of each face (or of one, where they're alike) and put it at 16 random places in the sheet, all within 2.5 Å of the cell's middle, and relaxed 9 ways through, of which 3 had their minima relaxed in DFT. The minima and tops given here were then relaxed in r²SCAN+rVV10, with every atom free and the cell fixed, the tops by a climbing elastic band. The atom was also dropped on any of the usual sites that those lacked in r²SCAN+rVV10 itself. The path is the lowest over all those hops, which may be joined through copies by symmetry. Hops that looked far lower than the highest weren't climbed. No path was tried on which the atom stays behind in place of one of the sheet's, so a lower route may exist.", "lab_check": "The barriers are unchecked, as we found no measured one for a metal's passage through a known opening. Against related measurements, mostly on supported sheets or bulk crystals, r²SCAN+rVV10 missed two of our marks. Taking a top under the free atom's energy plus 0.3 eV as passable, it gave 4 of 5 reported outcomes (3 of them inferred with DFT's help), but not the only one that was blocked, Au at bilayer silica. For K on graphene it gave a binding 46% (0.46 eV) stronger, and a height just over 7% lower, than those on graphite, against marks of 25% and 7%. It met our marks on 6 bond lengths in graphene's holes (1.2% off on average; 4 are EXAFS fits of N-doped carbon powders) and on adatoms' sites and magnetism (5 of 6 right, but not Co's site).", "known_errors": "The search can miss a lower path or minimum. A second one, with other random starts and twice the effort, moved 5 of 58 random cases' barriers by over 0.1 eV: one down by 0.4 eV (53%), and four up by 8 to 14%. Another learned potential led DFT to a barrier over 0.1 eV lower in 2 of 27 (by 4 to 5%), and to such a deeper minimum in 1 of 28 (by 7% of its binding). Cells about twice as large moved 10 barriers by 0.05 eV on average (1.5% of their mean, but 45% of the smallest), and their binding energies by up to 7%, though the cases that depend most on the k-mesh weren't among them. In 4 cases VASP, on the same structures, differed by up to 0.02 eV in the barrier (at most 8%) and up to 0.13 eV in the binding energy (29% of that one).", "definitions": "A minimum counts if the guest has pulled none of the sheet's atoms from its place, or else only where no other was found. A landing is the lowest such one that an atom dropped from that side relaxed into, which can lie within the sheet, or at which the proposed paths stopped at over 2.1 Å from the middle on that side, if the way from there has the same top. A barrier is the path's top over that landing, so it leaves out the energy to get away again afterwards. The binding energy is the free atom's and the empty sheet's, less that of the deepest minimum that counts, which needn't lie on the path. A height is over the sheet's middle plane, as that lies about the atom. The solid metal is bcc Mo.", "doubts": ["Some of these results are doubtful; see the notes after them."], "empty_sheet": {"cell": "Hf16Se32", "unstrained_lattice_constant_A": 3.755, "faces_are_alike": true, "widest_straight_channel_radius_to_the_nuclei_A": 1.24, "cell_moment_muB": {"r²SCAN+rVV10": 0.0, "HSE06+rVV10": 0.0, "rev-vdW-DF2": 0.0, "RPBE": 0.0}, "highest_filled_and_lowest_empty_level_from_the_upper_vacuum_eV": {"r²SCAN+rVV10": [-5.88, -4.96], "HSE06+rVV10": [-6.13, -4.84]}}, "free_atom_moment_muB": {"r²SCAN+rVV10": 6.0, "HSE06+rVV10": 6.0, "rev-vdW-DF2": 6.0, "RPBE": 6.0}, "energies": {"barrier_from_above_eV": {"r²SCAN+rVV10": 2.04, "HSE06+rVV10": 2.13, "rev-vdW-DF2": 1.71, "RPBE": 1.76}, "binding_energy_eV": {"r²SCAN+rVV10": 2.73, "HSE06+rVV10": 2.75, "rev-vdW-DF2": 3.89, "RPBE": 2.84}, "top_over_the_free_atom_eV": {"r²SCAN+rVV10": -0.69, "HSE06+rVV10": -0.62, "rev-vdW-DF2": -2.18, "RPBE": -1.09}, "deepest_minimum_over_the_solid_metal_eV": {"r²SCAN+rVV10": 3.26}, "top_over_the_solid_metal_eV": {"r²SCAN+rVV10": 5.3}}, "agreement": {"barrier_from_above": "The 4 functionals span 0.42 eV (21% of r²SCAN+rVV10's value), and agree on the sign.", "binding_energy": "The 4 functionals span 1.16 eV (42% of r²SCAN+rVV10's value), and agree on the sign.", "top_over_the_free_atom": "The 4 functionals span 1.56 eV (226% of r²SCAN+rVV10's value), and agree on the sign."}, "rates": {"about": "log₁₀ of the passages a second of an atom at the upper landing, by Arrhenius's law with an assumed, and not calculated, attempt frequency of 10¹³ per second. It leaves out getting away on the far side, and the atom's leaving by easier ways.", "at_100_C": {"r²SCAN+rVV10": -14.6, "HSE06+rVV10": -15.8, "rev-vdW-DF2": -10.1, "RPBE": -10.8, "spread_in_decades": 5.7}, "at_400_C": {"r²SCAN+rVV10": -2.3, "HSE06+rVV10": -2.9, "rev-vdW-DF2": 0.2, "RPBE": -0.2, "spread_in_decades": 3.1}}, "landing_from_above": {"height_A": 2.19, "nearest_neighbours_A": {"Se": [2.43, 2.43, 2.43], "Hf": [2.93, 2.93, 2.93]}, "guest_hirshfeld_moment_muB": 0.0, "guest_bader_charge_e": 0.46, "largest_move_of_a_sheet_atom_A": 0.24, "cell_moment_muB": {"r²SCAN+rVV10": 0.0, "HSE06+rVV10": 0.0, "rev-vdW-DF2": 0.0, "RPBE": 0.0}, "highest_filled_and_lowest_empty_level_from_the_upper_vacuum_eV": {"r²SCAN+rVV10": [-5.52, -4.53], "HSE06+rVV10": [-5.78, -4.4]}}, "top_of_the_path": {"height_A": 0.32, "nearest_neighbours_A": {"Se": [2.49, 2.51, 2.56], "Hf": [2.51, 2.66, 2.96, 3.23]}, "guest_hirshfeld_moment_muB": 0.0, "guest_bader_charge_e": 0.27, "sheet_bonds_opened": ["Hf–Se from 2.67 to 4.12 Å", "Hf–Se from 2.67 to 4.33 Å", "Hf–Se from 2.67 to 3.33 Å"], "largest_move_of_a_sheet_atom_A": 1.25, "cell_moment_muB": {"r²SCAN+rVV10": 0.0, "HSE06+rVV10": 0.0, "rev-vdW-DF2": 0.0, "RPBE": 0.0}, "highest_filled_and_lowest_empty_level_from_the_upper_vacuum_eV": {"r²SCAN+rVV10": [-5.51, -4.9], "HSE06+rVV10": [-5.75, -4.75]}, "energy_of_bending_the_sheet_alone_eV": 4.19}, "path": {"about": "From above to below, in r²SCAN+rVV10, without the finer mesh. Energies count from the landing from above, and the images' include the smearing's entropy.", "steps": [{"minimum_eV": 0.0, "height_A": 2.19, "nearest_neighbours_A": {"Se": [2.43, 2.43, 2.43], "Hf": [2.93, 2.93, 2.93]}}, {"hop": "climbed", "top_eV": 0.89, "images_height_A": [2.19, 1.63, 1.26, 1.18, 1.12], "images_eV": [0.0, 1.19, 0.72, 0.61, 0.43], "images_cell_moment_muB": [0, 0, 0, 0, 0]}, {"minimum_eV": 0.43, "height_A": 1.12, "nearest_neighbours_A": {"Se": [2.34, 2.61, 2.61, 2.73], "Hf": [2.74, 2.74, 3.27, 3.33]}}, {"hop": "a copy of another by symmetry", "top_eV": 1.91, "images_height_A": [1.12, 1.26, 1.19, 1.14, 1.14, 0.94, 0.32, 0.02, -0.0], "images_eV": [0.43, 0.72, 0.62, 0.56, 0.35, 1.23, 1.91, 1.84, 1.6], "images_cell_moment_muB": [0, 0, 0, 0, 0, 0, 0, 0, 0], "its_dips_relaxed": [{"minimum_eV": 0.33, "height_A": 1.12, "nearest_neighbours_A": {"Se": [2.51, 2.52, 2.64, 2.73, 2.88], "Hf": [2.65, 2.93, 3.0]}}]}, {"minimum_eV": 1.6, "height_A": 0.0, "nearest_neighbours_A": {"Hf": [2.61, 2.61, 3.12, 3.12], "Se": [2.64, 2.64, 2.79, 2.79]}}, {"hop": "climbed", "top_eV": 1.91, "images_height_A": [0.0, -0.02, -0.32, -0.94, -1.14, -1.14, -1.19, -1.26, -1.12], "images_eV": [1.6, 1.84, 1.91, 1.23, 0.35, 0.56, 0.62, 0.72, 0.43], "images_cell_moment_muB": [0, 0, 0, 0, 0, 0, 0, 0, 0], "its_dips_relaxed": [{"minimum_eV": 0.33, "height_A": -1.12, "nearest_neighbours_A": {"Se": [2.51, 2.52, 2.64, 2.73, 2.88], "Hf": [2.65, 2.93, 3.0]}}]}, {"minimum_eV": 0.43, "height_A": -1.12, "nearest_neighbours_A": {"Se": [2.34, 2.61, 2.61, 2.73], "Hf": [2.74, 2.74, 3.27, 3.33]}}, {"hop": "climbed", "top_eV": 0.89, "images_height_A": [-1.12, -1.2, -1.26, -1.56, -2.19], "images_eV": [0.43, 0.65, 0.66, 0.89, 0.0], "images_cell_moment_muB": [0.0, 0.0, 2.0, 2.0, 0.0]}, {"minimum_eV": 0.0, "height_A": -2.19, "nearest_neighbours_A": {"Se": [2.43, 2.43, 2.43], "Hf": [2.93, 2.93, 2.93]}}], "higher_paths_tops_eV": [2.15, 2.21, 2.43]}, "structures": {"about": "Cartesian positions in Å, from r²SCAN+rVV10, of the guest and of 24 of the sheet's atoms about its way.", "cell": [[15.019, 0.0, 0.0], [-7.51, 13.007, 0.0], [0.0, 0.0, 17.0]], "empty": ["Hf -0.94 1.63 0.00", "Se 0.94 0.54 1.56", "Se -0.94 -0.54 -1.55", "Se -0.94 3.79 1.56", "Se -2.82 2.71 -1.56", "Hf 2.82 -4.88 0.00", "Hf 0.94 -1.63 0.00", "Se 2.82 -2.71 1.55", "Se 0.94 -3.79 -1.56", "Hf 2.81 1.63 0.00", "Se 4.69 0.54 1.56", "Se 2.82 -0.54 -1.56", "Hf 0.94 4.88 0.00", "Se 2.82 3.79 1.55", "Se 0.94 2.71 -1.56", "Hf 4.69 -1.62 0.00", "Se -4.69 -2.71 1.56", "Hf -4.69 1.62 0.00", "Se -2.82 0.54 1.56", "Se -4.69 -0.54 -1.56", "Hf -0.94 -4.88 0.00", "Hf -2.82 -1.62 0.00", "Se -0.94 -2.71 1.56", "Se -2.82 -3.79 -1.55"], "landing_from_above": ["Mo -0.94 -0.54 2.19", "Hf -0.94 1.50 0.09", "Se 1.12 0.65 1.67", "Se -0.94 -0.54 -1.65", "Se -0.94 3.76 1.58", "Se -2.77 2.69 -1.53", "Hf 2.80 -4.86 0.01", "Hf 0.83 -1.56 0.09", "Se 2.79 -2.69 1.57", "Se 0.95 -3.75 -1.53", "Hf 2.86 1.65 -0.14", "Se 4.69 0.57 1.53", "Se 2.78 -0.57 -1.53", "Hf 0.93 4.86 0.01", "Se 2.84 3.78 1.53", "Se 0.89 2.70 -1.53", "Hf 4.68 -1.63 0.01", "Se -4.67 -2.69 1.57", "Hf -4.74 1.65 -0.14", "Se -2.99 0.64 1.67", "Se -4.66 -0.57 -1.53", "Hf -0.94 -4.93 -0.14", "Hf -2.70 -1.56 0.09", "Se -0.94 -2.91 1.67", "Se -2.83 -3.74 -1.53"], "top_of_the_path": ["Mo -0.01 -0.33 0.26", "Hf -1.22 1.94 0.96", "Se 0.98 0.92 2.17", "Se -0.90 -0.89 -2.02", "Se -1.03 4.25 2.01", "Se -2.76 2.65 -1.11", "Hf 2.84 -4.92 -0.26", "Hf 1.44 -1.84 -1.13", "Se 2.70 -2.62 1.03", "Se 0.93 -4.23 -2.03", "Hf 2.70 1.42 0.14", "Se 4.68 0.33 1.54", "Se 3.25 -0.31 -1.97", "Hf 0.92 4.88 0.21", "Se 2.83 3.75 1.64", "Se 0.54 2.28 -1.05", "Hf 4.86 -1.64 -0.22", "Se -4.62 -2.71 1.47", "Hf -4.79 1.68 0.26", "Se -3.09 0.40 1.89", "Se -4.69 -0.36 -1.52", "Hf -0.94 -4.88 -0.18", "Hf -2.73 -1.44 -0.13", "Se -0.76 -2.55 1.27", "Se -2.82 -3.75 -1.65"]}, "notes_on_the_results": {"doubts": ["The finer k-mesh moved r²SCAN+rVV10's binding energy from 3.27 to 2.73 eV, so it probably depends on the cell's size too."]}, "run_times": ["relaxation with r²SCAN+rVV10 in our DFT code (3 atoms): 8 s on 8 vCPUs (AMD EPYC).", "starting structures, relaxed by the learned potential PET-MAD-S 1.6 (48 atoms): 27 s on 4 vCPUs (AMD EPYC).", "r²SCAN+rVV10 relaxations in our DFT code, with searches for lower electronic states, 21 runs (48 to 49 atoms): 54 to 464 s each on 16 vCPUs (AMD EPYC).", "a search for resting places and paths, by the learned potential PET-MAD-S 1.6 (49 atoms): 383 s on 8 vCPUs (Intel Xeon).", "r²SCAN+rVV10 climbing elastic band in our DFT code, with a search for lower electronic states at its top, 13 runs (49 atoms): 299 to 4,637 s each on 16 vCPUs (AMD EPYC).", "single points in our DFT code, with searches for lower electronic states, by r²SCAN+rVV10, rev-vdW-DF2, RPBE, 4 runs (1 to 49 atoms): 29 to 938 s each on 16 vCPUs (AMD EPYC).", "HSE06+rVV10 single point in our DFT code, started from r²SCAN+rVV10's, with searches for lower electronic states, 4 runs (1 to 49 atoms): 16 to 51 s each on one H200.", "single points in our DFT code, with searches for lower electronic states, by r²SCAN+rVV10 (48 atoms): 67 s on 16 vCPUs (AMD EPYC).", "r²SCAN+rVV10 relaxation of the solid metal in our DFT code (1 atoms): 9 s on 8 vCPUs (AMD EPYC)."]}